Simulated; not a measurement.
{"formula": "B2AsP", "space_group": "P-4m2", "property": "surface energy and band edges", "of": {"face": "(0 0 1)", "terminations": ["As, with B at 1.22 Å beneath it as cut", "B, with P at 1.11 Å beneath it as cut"]}, "method": {"name": "r²SCAN on a slab", "program": "dft"}, "notes": ["The cut breaks 18.4 B–As (2.05 Å) bonds per nm², for the two new faces together.", "The slab's two sides differ, so its energy and stress are their means, and any pair of numbers is in the order of the terminations.", "The slab is bare and stoichiometric. A learned potential (PET-OMat) chose its cut.", "The remaining notes are on the crystal's structure and ground state.", "The gap in r²SCAN is typically 20 to 30% too narrow, by our tests."], "caution": "Some of these results are doubtful; see the notes after them.", "structure": {"cell": {"a": 3.293, "c": 4.661}, "sites": [["B", "2g", 0, 0.5, 0.2624], ["As", "1a", 0, 0, 0], ["P", "1c", 0.5, 0.5, 0.5]], "relaxed_in": "r²SCAN", "starting_structure": "a calculated one from the Alexandria database", "slab": {"atoms": 40, "thickness_A": 23.3, "surface_cell": {"a": 3.29, "b": 6.59, "gamma": 90.0}}}, "values": {"mean_surface_energy_J_per_m2": null, "ionisation_energy_eV": null, "electron_affinity_eV": null}, "ground_state": {"method": "r²SCAN", "program": "dft", "energy_above_hull_meV_per_atom": 29, "magnetic_order": "none"}, "notes_on_the_results": {"notes": ["As cut, the slab has an electric field inside, from a polar cut or from charge that passes between its sides, and it wasn't relaxed. Another termination of this face needn't have one. Such a field tilts a slab's levels, and makes its energy depend on its thickness. So its figures are unreliable, and none is given as a value."], "on_the_method": {"known_error": "None applies, since it gives no value."}}, "run_times": {"this_property": ["The learned potential PET-OMat, first guess at the structure, which DFT may not use (4 atoms): 6 s on 4 vCPUs (AMD EPYC).", "The learned potential PET-OMat, screening and relaxations of candidate slabs, 4 runs (at most 128 atoms): from 38 s (1 face) to 3.7 min (12 faces) on 16 vCPUs (AMD EPYC), summing to 6.3 min.", "r²SCAN single point, 15 runs: from 8 s (20 atoms, 63 k-points, cell with vacuum) to 97 s (64 atoms, 85 k-points, cell with vacuum) on 16 vCPUs, summing to 7.5 min.", "r²SCAN single point, 15 runs: from 4 s (4 atoms, 280 k-points) to 29 s (8 atoms, 2,125 k-points) on 4 vCPUs (AMD EPYC), summing to 3.1 min.", "r²SCAN relaxation in a fixed cell, 5 runs (cell with vacuum): from 7 s (20 atoms, 20 k-points, 5 steps) to 32 s (80 atoms, 15 k-points, 4 steps) on 16 vCPUs, summing to 92 s.", "r²SCAN relaxation in a fixed cell (24 atoms, 16 k-points, cell with vacuum, 6 steps): 18 s on 4 vCPUs (AMD EPYC).", "r²SCAN single point with band energies, 2 runs (cell with vacuum): 18 s (28 atoms, 63 k-points, bands at 37 k-points) and 56 s (80 atoms, 28 k-points, bands at 18 k-points) on 16 vCPUs (AMD EPYC).", "r²SCAN single point with band energies, 2 runs (4 atoms, bands at 1 k-point): 3 s (256 k-points) and 3 s (245 k-points) on 4 vCPUs (AMD EPYC).", "HSE06 single point with band energies (4 atoms, 256 k-points, bands at 3 k-points): 9 s on 16 vCPUs (AMD EPYC).", "HSE06 single point, 3 runs (cell with vacuum): from 16 s (20 atoms, 20 k-points) to 68 s (56 atoms, 8 k-points) on 16 vCPUs (AMD EPYC), summing to 1.8 min.", "Together these used 5.2 vCPU-hours.", "These runs were for 7 cuts of its faces together."]}}